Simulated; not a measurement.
{"formula": "NiRhIr6", "space_group": "P4/mmm", "property": "relaxed structure and formation energy", "method": {"name": "r²SCAN", "program": "our DFT code", "known_error": "On magnetic metals in our tests, it missed measured formation enthalpies by 0.08 eV per atom and volumes by 2% on average. Its competing phases and elements may have used any of our builds. Put on one zero, their energies agreed within 0.13 meV per atom in nine of ten, but about one magnetic run in fifty ended in another state."}, "notes": ["A learned potential took the relaxation's first steps, and DFT finished it. No distortion of lower symmetry was looked for, except any that an order of spins or orbitals brings, so the crystal may be unstable against one.", "The values with spin–orbit coupling rest on a further run, with no atom moved and the spins started along c. All the others leave it out. In our tests on six compounds, our DFT code and VASP differed by 0.01 eV per atom on average in the coupling's effect on the formation energy.", "The hull is built from a list of measured and predicted phases of these elements, in the same method. Most of those were relaxed by a learned potential and then loosely by DFT, which in a few left the potential's cell as it was.", "In our tests the cohesive energies of 22 transition metals missed by 0.4 eV per atom on average, and a compound carries its elements' errors in proportion.", "The states at the Fermi level are averaged over about 0.1 eV.", "A label such as Ir1 counts that element's sites, in the structure's order.", "The formation energy is relative to ferromagnetic fcc Ni, fcc Rh and fcc Ir.", "Our list of phases has no other structure of this formula, so none was compared.", "r²SCAN can give a metal moments that are too large, or that the real one lacks, and can choose the wrong order."], "structure": {"cell": {"a": 3.814, "c": 7.587}, "sites": [["Ni", "1a", 0, 0, 0], ["Rh", "1b", 0, 0, 0.5], ["Ir", "1c", 0.5, 0.5, 0], ["Ir", "1d", 0.5, 0.5, 0.5], ["Ir", "4i", 0, 0.5, 0.2477]], "relaxed_in": "r²SCAN", "before_relaxation": {"source": "a calculated one from the Alexandria database", "space_group": "P4/mmm", "cell": {"a": 3.844, "c": 7.657}, "sites": [["Ni", "1a", 0, 0, 0], ["Rh", "1b", 0, 0, 0.5], ["Ir", "1c", 0.5, 0.5, 0], ["Ir", "1d", 0.5, 0.5, 0.5], ["Ir", "4i", 0, 0.5, 0.248]]}}, "values": {"formation_energy_eV_per_atom": 0.033, "energy_above_hull_meV_per_atom": 50, "cohesive_energy_eV_per_atom": 6.57, "band_gap_eV": 0.0, "states_at_fermi_level_per_eV_per_atom": 0.86, "unenhanced_sommerfeld_coefficient_mJ_per_K2_per_mol_of_atoms": 2.03, "density_g_per_cm3": 19.78, "volume_Å3_per_atom": 13.8, "magnetic_order": "antiferromagnetic", "kind_of_order_is_decided_in_this_method": true, "net_moment_μB_per_formula_unit": 0.0, "formation_energy_with_spin_orbit_eV_per_atom": 0.018, "band_gap_with_spin_orbit_eV": 0.0, "states_at_fermi_level_with_spin_orbit_per_eV_per_atom": 0.92, "dimensions_of_bonding": 3, "is_polar": false, "nearest_neighbours_Å": {"Ir–Ir": 2.68, "Ni–Ir": 2.68, "Rh–Ir": 2.7}, "neighbours": {"Ni": "12 Ir (8 at 2.68 and 4 at 2.70 Å) [cuboctahedron]", "Rh": "12 Ir at 2.70 Å [cuboctahedron]", "Ir1": "8 Ir at 2.68 Å and 4 Ni at 2.70 Å [cuboctahedron]", "Ir2": "4 Rh at 2.70 Å and 8 Ir at 2.70 Å [cuboctahedron]", "Ir3": "2 Ni at 2.68 Å, 8 Ir (2 at 2.68 and 6 at 2.70 Å) and 2 Rh at 2.70 Å [cuboctahedron]"}, "shortest_distances_of_other_pairs_Å": {"Ni–Rh": 3.79, "Ni–Ni": 3.81, "Rh–Rh": 3.81}, "lowest_mixture_of_other_formulas": [{"formula": "RhIr8", "space_group": "I4/mmm", "share_of_atoms": 0.562, "formation_energy_eV_per_atom": -0.012, "structure_is_from": "Alexandria"}, {"formula": "NiIr", "space_group": "I4_1/amd", "share_of_atoms": 0.25, "formation_energy_eV_per_atom": -0.021, "structure_is_from": "Alexandria"}, {"formula": "RhIr2", "space_group": "Immm", "share_of_atoms": 0.188, "formation_energy_eV_per_atom": -0.027, "structure_is_from": "Alexandria"}], "energy_above_that_mixture_meV_per_atom": 50}, "run_times": {"relaxation_and_ground_state": ["The learned potential PET-OMat, first guess at the structure, which DFT may not use (8 atoms): 14 s on 4 vCPUs (AMD EPYC).", "Our DFT code, r²SCAN single point, 11 runs: from 11 s (8 atoms, 384 k-points, light settings) to 43 s (8 atoms, 784 k-points, spin-polarised) on 4 vCPUs (Intel Xeon), summing to 4.9 min.", "Our DFT code, r²SCAN single point, 7 runs (spin-polarised): from 12 s (16 atoms, 192 k-points, light settings) to 47 s (32 atoms, 144 k-points, light settings) on 16 vCPUs, summing to 2.7 min.", "Our DFT code, r²SCAN relaxation, 2 runs (spin-polarised): 10 s (8 atoms, 384 k-points, 5 steps) and 74 s (16 atoms, 392 k-points, 4 steps) on 16 vCPUs.", "Our DFT code, r²SCAN single point with band energies (16 atoms, 392 k-points, bands at 111 k-points, spin-polarised): 78 s on 16 vCPUs (Intel Xeon).", "Our DFT code, r²SCAN single point with density of states (16 atoms, 98 k-points, 784-point k-mesh for the density of states, spin-polarised): 16 s on 16 vCPUs (AMD EPYC).", "Our DFT code, r²SCAN+SOC single point with density of states (16 atoms, 98 k-points, 784-point k-mesh for the density of states): 41 s on 16 vCPUs (AMD EPYC).", "Together these used 2.0 vCPU-hours."]}}